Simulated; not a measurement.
{"formula": "CsEuF3", "space_group": "Pm-3m", "property": "optical response and colour of a metal", "method": {"name": "r²SCAN", "program": "dft", "known_error": "In our tests on 21 metals, its reflectance near 633 nm missed the measured one by 4 percentage points in the median, but by 19 to 28 in copper, TiN and AuAl₂, and in an earlier test by 38 in VN."}, "notes": ["The spectrum is that of independent particles, without local fields or spin–orbit coupling. The free electrons' damping isn't calculated, but taken as 0.1 eV. The transitions between bands are smeared by 0.1 eV, and their lifetimes, which would smooth peaks and dips, are left out.", "A reflectance is a flat surface's at normal incidence, and the colour is that of its mirror reflection in daylight. They and ε are means over polarisations. The film is free-standing and has that mean ε, and the sunlight is AM1.5G. The sphere is far smaller than the wavelength, and a value for a range is a mean over photon energy.", "These are the figures of the magnetic order that is given, and can change much with that order. The plasma energy and colour can be far off if the moments are false. r²SCAN misplaces the f levels of Eu, so the transitions from or to them are unreliable.", "The remaining notes are on the crystal's structure and ground state.", "r²SCAN can make the volume of a compound of divalent Eu 5% too small.", "r²SCAN can choose the wrong magnetic order in a metal."], "caution": "Some of these results are doubtful; see the notes after them.", "structure": {"cell": {"a": 4.778}, "sites": [["Cs", "1a", 0, 0, 0], ["Eu", "1b", 0.5, 0.5, 0.5], ["F", "3c", 0, 0.5, 0.5]], "relaxed_in": "r²SCAN", "starting_structure": "a calculated one from the Materials Project"}, "values": {"unscreened_plasma_energy_of_free_electrons_eV": null, "lowest_plasmon_eV": null, "interband_onset_eV": 1.87, "reflectance_percent": {"450 nm": 3, "550 nm": 8, "633 nm": 11, "650 nm": 10}, "permittivity_at_633_nm": {"ε1": 3.3, "ε2": 1.4}, "interband_ε2": {"0.5 eV": 0.06, "0.75 eV": 0.06, "1 eV": 0.06, "1.25 eV": 0.09, "1.5 eV": 0.14, "2 eV": 1.5, "3 eV": 0.16, "5 eV": 0.15}, "colour_CIELAB": {"L*": 34, "a*": 2, "b*": 24, "C*": 25}, "sunlight_absorbed_by_an_opaque_piece_percent": 93, "daylight_through_a_10_nm_film_percent": 85, "absorption_of_a_small_sphere_in_water_um2_per_um3": {"400 to 700 nm": 6.5, "700 to 1350 nm": 0.57}, "mean_interband_ε2_from_800_to_2500_nm": 0.08}, "ground_state": {"method": "r²SCAN", "program": "dft", "energy_above_hull_meV_per_atom": 19, "magnetic_order": "ferromagnetic", "kind_of_order_is_decided_in_this_method": false}, "notes_on_the_results": {"notes": ["In this method it is a semimetal, whose few free carriers depend on how the Fermi level is smeared. Their plasma energy comes out about 0.5 eV, which is too rough to count as a value, and the plasmon gets none either.", "Up to 8 eV, the mean ε₂ of the transitions between bands has local peaks of 1.6 at 2.2 eV and 0.31 at 5.4 eV. It first reaches 1 at 1.87 eV.", "Between 0.5 and 5 eV, a small sphere of it in water absorbs with its most prominent peak at 2.32 eV, where its cross-section for each volume is 11 μm² per μm³ and ε is 2.0 + 1.4i. The sphere's plasmon needs ε₁ near −3.5 and a small ε₂.", "The remaining notes are on the crystal's structure and ground state.", "The magnetic order is undecided, since the lowest states are too close to rank with confidence.", "r²SCAN puts europium's filled 4f states too high, which often closes a gap, and then makes its magnetic order unreliable. In that functional the crystal's electrons nearly fill whole bands, so the real one may well be a semiconductor."]}, "run_times": {"this_property": ["r²SCAN single point with independent-particle optics (5 atoms, 864 k-points, 44 empty bands, spin-polarised): 4.6 min on 4 vCPUs (AMD EPYC)."]}}